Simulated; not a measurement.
{"formula": "RhAl", "space_group": "Pm-3m", "property": "relaxed structure and ground state", "method": {"name": "revPBE+D3", "program": "dft", "in_general": "The crystal is relaxed with density functional theory in a plane-wave PAW code, using revPBE+D3, with spin. That is revPBE, a GGA functional, with the D3(BJ) correction for dispersion forces. DFT starts from a learned potential's guess (PET-MAD or PET-OMat) where that lies near the starting structure, and from the starting structure too where the guess goes far. A few collinear magnetic orders are tried wherever a moment survives, and the relaxation keeps the starting symmetry unless such an order lowers it. All this is at 0 K, for perfectly ordered crystals, without zero-point energy, spin–orbit coupling or a Hubbard U."}, "structure": {"cell": {"a": 2.951}, "sites": [["Rh", "1a", 0, 0, 0], ["Al", "1b", 0.5, 0.5, 0.5]], "relaxed_in": "revPBE+D3", "starting_structure": "a calculated one from the Materials Project", "before_relaxation": {"space_group": "Pm-3m", "cell": {"a": 2.977}, "sites": [["Rh", "1a", 0, 0, 0], ["Al", "1b", 0.5, 0.5, 0.5]]}}, "values": {"volume_Å3_per_atom": 12.85, "density_g_per_cm3": 8.39, "formation_energy_eV_per_atom": -1.148, "band_gap_eV": 0.0, "magnetic_order": "none"}, "notes_on_the_results": {"notes": ["Relaxed RhAl: space group Pm-3m, 2 atoms in the primitive cell, 12.85 Å³ per atom, 8.39 g/cm³", "Neighbours: Rh has 8 Al at 2.56 Å and 6 Rh at 2.95 Å. Al has 8 Rh at 2.56 Å and 6 Al at 2.95 Å.", "Formation energy: −1.148 eV per atom, from fcc Rh (space group Fm-3m) and fcc Al (space group Fm-3m).", "Magnetism: no moments. No lower state came from starting with parallel spins.", "Band gap (revPBE+D3): none, so it is a metal. The density of states at the Fermi level, averaged over about 0.1 eV, is 0.22 per eV per atom."]}, "run_times": {"this_calculation": ["revPBE+D3 single point, 4 runs (2 atoms): from 4 s (500 k-points, spin-polarised) to 5 s (2,048 k-points, spin-polarised, light settings) on 4 vCPUs (AMD EPYC), summing to 18 s.", "revPBE+D3 relaxation, 2 runs (2 atoms): 6 s (3,456 k-points, 5 steps) and 9 s (8,788 k-points, 4 steps) on 4 vCPUs (AMD EPYC).", "revPBE+D3 single point with band energies (2 atoms, 13×13×13 k-mesh, bands at 288 k-points): 6 s on 4 vCPUs (AMD EPYC).", "s-dftd3, D3 dispersion energies at several volumes (2 atoms): 1 s on 4 vCPUs (AMD EPYC).", "Together these used 2.7 vCPU-minutes."]}}